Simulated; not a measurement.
{"formula": "SrLaIr4Ge4", "space_group": "P4/mmm", "property": "relaxed structure and formation energy", "method": {"name": "r²SCAN", "program": "our DFT code", "known_error": "On alloys and other crystals with few anions or none in our tests, it missed measured formation enthalpies by 0.05 eV per atom and volumes by 1.5% on average. Its competing phases and elements may have used any of our builds. Put on one zero, their energies agreed within 0.13 meV per atom in nine of ten, but about one magnetic run in fifty ended in another state."}, "notes": ["A learned potential took the relaxation's first steps, and DFT finished it. No distortion of lower symmetry was looked for, except any that an order of spins or orbitals brings, so the crystal may be unstable against one.", "The values with spin–orbit coupling rest on a further run, with no atom moved. All the others leave it out. In our tests on six compounds, our DFT code and VASP differed by 0.01 eV per atom on average in the coupling's effect on the formation energy.", "The hull is built from a list of measured and predicted phases of these elements, in the same method. Most of those were relaxed by a learned potential and then loosely by DFT, which in a few left the potential's cell as it was.", "In our tests the cohesive energies of 22 transition metals missed by 0.4 eV per atom on average, and a compound carries its elements' errors in proportion.", "The states at the Fermi level are averaged over about 0.1 eV.", "A label such as Ge1 counts that element's sites, in the structure's order.", "Our list of phases has no other structure of this formula, so none was compared."], "structure": {"cell": {"a": 4.201, "c": 10.664}, "sites": [["Sr", "1a", 0, 0, 0], ["La", "1d", 0.5, 0.5, 0.5], ["Ir", "4i", 0, 0.5, 0.2533], ["Ge", "2g", 0, 0, 0.3728], ["Ge", "2h", 0.5, 0.5, 0.1296]], "relaxed_in": "r²SCAN", "before_relaxation": {"source": "a guess, made by putting other elements into another crystal's structure, and relaxing or resizing it with learned potentials", "space_group": "P4/mmm", "cell": {"a": 4.198, "c": 10.72}, "sites": [["Sr", "1a", 0, 0, 0], ["La", "1d", 0.5, 0.5, 0.5], ["Ir", "4i", 0, 0.5, 0.2541], ["Ge", "2g", 0, 0, 0.3717], ["Ge", "2h", 0.5, 0.5, 0.132]]}}, "values": {"formation_energy_eV_per_atom": -0.781, "energy_above_hull_meV_per_atom": 14, "cohesive_energy_eV_per_atom": 5.75, "band_gap_eV": 0.0, "states_at_fermi_level_per_eV_per_atom": 0.38, "unenhanced_sommerfeld_coefficient_mJ_per_K2_per_mol_of_atoms": 0.91, "density_g_per_cm3": 11.34, "volume_Å3_per_atom": 18.82, "magnetic_order": "none", "formation_energy_with_spin_orbit_eV_per_atom": -0.762, "band_gap_with_spin_orbit_eV": 0.0, "states_at_fermi_level_with_spin_orbit_per_eV_per_atom": 0.4, "dimensions_of_bonding": 3, "is_polar": false, "nearest_neighbours_Å": {"Ir–Ge": 2.46, "La–Ge": 3.27, "Sr–Ge": 3.28}, "neighbours": {"Sr": "8 Ge at 3.28 Å and 8 Ir at 3.42 Å", "La": "8 Ge at 3.27 Å and 8 Ir at 3.37 Å", "Ir": "4 Ge (2 at 2.46 and 2 at 2.48 Å), 4 Ir at 2.97 Å, 2 La at 3.37 Å and 2 Sr at 3.42 Å", "Ge1": "4 Ir at 2.46 Å, 1 Ge at 2.71 Å and 4 La at 3.27 Å", "Ge2": "4 Ir at 2.48 Å, 1 Ge at 2.76 Å and 4 Sr at 3.28 Å"}, "lowest_mixture_of_other_formulas": [{"formula": "LaIr2Ge2", "space_group": "P4/nmm", "share_of_atoms": 0.5, "formation_energy_eV_per_atom": -0.869, "structure_is_from": "the Materials Project"}, {"formula": "SrIr2Ge2", "space_group": "I4/mmm", "share_of_atoms": 0.5, "formation_energy_eV_per_atom": -0.721, "structure_is_from": "the Materials Project"}], "energy_above_that_mixture_meV_per_atom": 14}, "notes_on_the_results": {"notes": ["The formation energy is relative to fcc Sr (ferromagnetic in r²SCAN, unlike the real metal; the moments lower that metal by about 8 meV per Sr atom), double hcp La, fcc Ir and diamond Ge.", "The relaxed crystal is itself among the listed phases, one built by analogy with a form of CaLaIr₄Ge₄.", "No lower state came from starting with parallel spins."]}, "run_times": {"relaxation_and_ground_state": ["The learned potential PET-MAD, first guess at the structure, which DFT may not use (10 atoms): 17 s on 4 vCPUs (AMD EPYC).", "Our DFT code, r²SCAN single point, 5 runs (10 atoms): from 8 s (196 k-points, light settings) to 20 s (486 k-points) on 4 vCPUs (AMD EPYC), summing to 69 s.", "Our DFT code, r²SCAN relaxation (10 atoms, 196 k-points, 6 steps): 17 s on 4 vCPUs (AMD EPYC).", "Our DFT code, r²SCAN single point with band energies (10 atoms, 256 k-points, bands at 126 k-points): 11 s on 16 vCPUs (AMD EPYC).", "Our DFT code, r²SCAN single point with density of states (10 atoms, 147 k-points, 1,176-point k-mesh for the density of states): 17 s on 4 vCPUs (AMD EPYC).", "Our DFT code, r²SCAN+SOC single point with density of states (10 atoms, 147 k-points, 1,176-point k-mesh for the density of states): 26 s on 16 vCPUs (AMD EPYC).", "Together these used 18 vCPU-minutes."]}}